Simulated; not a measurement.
{"formula": "Li6ZnO4", "space_group": "P4_2/nmc", "property": "orbital make-up of the electronic states", "method": {"name": "r²SCAN, with Löwdin's projections of the states", "program": "our DFT code", "known_error": "In our tests on 61 crystals, our DFT code and VASP agreed within 0.05 eV on a centre and 1 point on a share nine times in ten, but another choice of orbitals often changes a share by 10 to 60% of itself, and typically moves a centre by 0.1 eV, or by 0.3 for an early metal's d and 0.7 for a metal's p."}, "notes": ["Our DFT code projects the states on free atoms' orbitals, made orthogonal by Löwdin's method, and our own script averages over energy, so counts and shares are approximate.", "A shell's centre is the mean energy of the middle 80% of its filled states, over all its element's atoms, and its marks are the means around their 10% and 90% points. Its count includes its share of the bonds, so a formally empty shell has one too.", "What a shell has below the lowest energy that is counted, as in the 2s bands of N, O and F, is left out, so its count can be short.", "In our tests against measurement (in arXiv:1505.05245 and arXiv:2007.11150), r²SCAN put the d states of Zn and Cd 1.6 to 3.2 eV too high.", "Energies are from the valence-band top, and states are counted down to −12 eV, or −17 for Zn 3d. A shell may have gaps between its marks, so its centre is a mean and needn't be a level. Weight in a distant band can pull a mark far out, and the centre too.", "The shares of the highest filled and the lowest empty state are means over any states that are degenerate with them. Those within 0.3 eV can differ, since a flatter band nearby can outweigh that state.", "The remaining notes are on the crystal's structure and ground state.", "The gap in r²SCAN is typically 20 to 30% too narrow, by our tests."], "caution": "Some of these results are doubtful; see the notes after them.", "values": {"filled_shells": {"Zn 3d": {"electrons_per_atom": 10.0, "centre_eV": -4.3, "lower_mark_eV": -4.6, "upper_mark_eV": -1.6}, "O 2p": {"electrons_per_atom": 5.5, "centre_eV": -1.6, "lower_mark_eV": -3.8, "upper_mark_eV": -0.4}}, "shares_within_0.3_eV_of_the_valence_band_top_percent": {"O 2p": 85, "Zn 3d": 12, "the rest": 3}, "shares_within_0.3_eV_of_the_conduction_band_bottom_percent": {"O 2p": 10, "the rest": 90}, "shares_of_the_highest_filled_state_percent": {"O 2p": 87, "Zn 3d": 11, "the rest": 2}, "shares_of_the_lowest_empty_state_percent": {"O 2p": 7, "the rest": 93}}, "structure": {"origin_choice": 2, "cell": {"a": 6.486, "c": 4.621}, "sites": [["Li", "4d", 0.25, 0.25, 0.2063], ["Li", "8f", 0.532, 0.468, 0.25], ["Zn", "2a", 0.75, 0.25, 0.75], ["O", "8g", 0.25, 0.0134, 0.4669]], "relaxed_in": "r²SCAN", "starting_structure": "a calculated one from the Materials Project"}, "ground_state": {"method": "r²SCAN", "program": "our DFT code", "energy_above_hull_meV_per_atom": 0, "magnetic_order": "none"}, "notes_on_the_results": {"notes": ["The rest of the states lies in shells that aren't named, such as most elements' outer s, or in no orbital, as between the atoms. At the conduction-band bottom it is so large that the named shells are a poor description. Most metals' empty p shells aren't projected on, so their neighbours' counts and shares take in part of that weight."]}, "run_times": {"this_property": ["Our DFT code, r²SCAN single point with density of states (22 atoms, 96 k-points, 972-point k-mesh for the density of states): 10 s on 16 vCPUs (AMD EPYC)."]}}